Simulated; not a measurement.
{"formula": "Sc4MgPtCu2", "space_group": "R-3m", "property": "relaxed structure and formation energy", "method": {"name": "r²SCAN", "program": "dft", "known_error": "On alloys and other crystals with few anions or none in our tests, it missed measured formation enthalpies by 0.05 eV per atom and volumes by 1.5% on average. Its competing phases and elements may have used any of our builds. Put on one zero, their energies agreed within 0.13 meV per atom in nine of ten, but about one magnetic run in fifty ended in another state."}, "notes": ["A learned potential took the relaxation's first steps, and DFT finished it. No distortion of lower symmetry was looked for, except any that an order of spins or orbitals brings, so the crystal may be unstable against one.", "The values with spin–orbit coupling rest on a further run, with no atom moved. All the others leave it out.", "The hull is built from a list of measured and predicted phases of these elements, in the same method. Most of those were relaxed by a learned potential and then loosely by DFT, which in a few left the potential's cell as it was.", "In our tests the cohesive energies of 22 transition metals missed by 0.4 eV per atom on average, and a compound carries its elements' errors in proportion.", "The states at the Fermi level are averaged over about 0.1 eV.", "A label such as Sc1 counts that element's sites, in the structure's order.", "The formation energy is relative to hcp Sc (ferromagnetic in r²SCAN, unlike the real metal; the moments lower that metal by about 40 meV per Sc atom), hcp Mg, fcc Pt and fcc Cu.", "Our list of phases has no other structure of this formula, so none was compared."], "structure": {"cell": {"a": 4.694, "c": 23.297}, "sites": [["Sc", "6c", 0, 0, 0.1309], ["Sc", "6c", 0, 0, 0.3835], ["Mg", "3a", 0, 0, 0], ["Pt", "3b", 0, 0, 0.5], ["Cu", "6c", 0, 0, 0.2621]], "relaxed_in": "r²SCAN", "before_relaxation": {"source": "a calculated one from the Alexandria database", "space_group": "R-3m", "cell": {"a": 4.712, "c": 23.445}, "sites": [["Sc", "6c", 0, 0, 0.1303], ["Sc", "6c", 0, 0, 0.3831], ["Mg", "3a", 0, 0, 0], ["Pt", "3b", 0, 0, 0.5], ["Cu", "6c", 0, 0, 0.2619]]}}, "values": {"formation_energy_eV_per_atom": -0.479, "energy_above_hull_meV_per_atom": 54, "cohesive_energy_eV_per_atom": 4.39, "band_gap_eV": 0.0, "states_at_fermi_level_per_eV_per_atom": 0.67, "unenhanced_sommerfeld_coefficient_mJ_per_K2_per_mol_of_atoms": 1.57, "density_g_per_cm3": 5.9, "volume_Å3_per_atom": 18.52, "magnetic_order": "none", "formation_energy_with_spin_orbit_eV_per_atom": -0.476, "band_gap_with_spin_orbit_eV": 0.0, "states_at_fermi_level_with_spin_orbit_per_eV_per_atom": 0.67, "dimensions_of_bonding": 3, "is_polar": false, "nearest_neighbours_Å": {"Sc–Pt": 2.71, "Sc–Cu": 2.75, "Sc–Mg": 2.95}, "neighbours": {"Sc1": "3 Pt at 2.84 Å, 4 Cu (3 at 3.04 and 1 at 3.06 Å), 1 Mg at 3.05 Å and 6 Sc (3 at 3.18 and 3 at 3.30 Å)", "Sc2": "1 Pt at 2.71 Å, 4 Cu (3 at 2.75 and 1 at 2.83 Å), 3 Mg at 2.95 Å and 6 Sc (3 at 3.30 and 3 at 3.58 Å)", "Mg": "8 Sc (6 at 2.95 and 2 at 3.05 Å) and 6 Cu at 3.18 Å", "Pt": "8 Sc (2 at 2.71 and 6 at 2.84 Å) [cube]", "Cu": "8 Sc at 2.75 to 3.06 Å and 3 Mg at 3.18 Å"}, "shortest_distances_of_other_pairs_Å": {"Pt–Cu": 3.5}, "lowest_mixture_of_other_formulas": [{"formula": "Sc2MgCu2", "space_group": "P4/mbm", "share_of_atoms": 0.625, "formation_energy_eV_per_atom": -0.224, "structure_is_by_analogy": true}, {"formula": "Sc2Pt", "space_group": "Pnma", "share_of_atoms": 0.375, "formation_energy_eV_per_atom": -1.047, "structure_is_from": "the Materials Project"}], "energy_above_that_mixture_meV_per_atom": 54}, "notes_on_the_results": {"notes": ["No lower state came from starting with parallel or opposed spins."]}, "run_times": {"relaxation_and_ground_state": ["The learned potential PET-MAD, first guess at the structure, which DFT may not use (8 atoms): 13 s on 4 vCPUs (AMD EPYC).", "r²SCAN single point, 11 runs: from 7 s (8 atoms, 64 k-points, spin-polarised) to 29 s (16 atoms, 128 k-points, spin-polarised, light settings) on 4 vCPUs, summing to 2.7 min.", "r²SCAN relaxation (8 atoms, 256 k-points, 4 steps): 19 s on 4 vCPUs (Intel Xeon).", "r²SCAN single point with band energies (8 atoms, 338 k-points, bands at 154 k-points): 7 s on 16 vCPUs (AMD EPYC).", "r²SCAN single point with density of states (8 atoms, 108 k-points, 864-point k-mesh for the density of states): 7 s on 4 vCPUs (AMD EPYC).", "r²SCAN+SOC single point with density of states (8 atoms, 108 k-points, 864-point k-mesh for the density of states): 14 s on 16 vCPUs (AMD EPYC).", "Together these used 19 vCPU-minutes."]}}